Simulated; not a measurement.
{"formula": "SrZn2Ge2", "space_group": "P4/nmm", "property": "orbital make-up of the electronic states", "method": {"name": "r²SCAN, with Löwdin's projections of the states", "program": "our DFT code", "known_error": "In our tests on 61 crystals, our DFT code and VASP agreed within 0.05 eV on a centre and 1 point on a share nine times in ten, but another choice of orbitals often changes a share by 10 to 60% of itself, and typically moves a centre by 0.1 eV, or by 0.3 for an early metal's d and 0.7 for a metal's p."}, "notes": ["Our DFT code projects the states on free atoms' orbitals, made orthogonal by Löwdin's method, and our own script averages over energy, so counts and shares are approximate.", "A shell's centre is the mean energy of the middle 80% of its filled states, over all its element's atoms, and its marks are the means around their 10% and 90% points. Its count includes its share of the bonds, so a formally empty shell has one too.", "In our tests against measurement (in arXiv:1505.05245 and arXiv:2007.11150), r²SCAN put the d states of Zn and Cd 1.6 to 3.2 eV too high.", "Energies are from the Fermi level, and states are counted down to −17 eV. A shell may have gaps between its marks, so its centre is a mean and needn't be a level. Weight in a distant band can pull a mark far out, and the centre too.", "Densities of states are of both spins, and are converged to about 5%, except beside narrow peaks and in dips. Those at the Fermi level are averaged over about 0.1 eV, so beside a steep edge they take in its tail.", "The rest of the states lies in shells that aren't named, such as most elements' outer s, or in no orbital, as between the atoms. Most metals' empty p shells aren't projected on, so their neighbours' counts and shares take in part of that weight.", "The empty d shell of Sr is projected on for the shares, and not for the counts.", "The d shell of Sr is wide enough to take in part of the neighbours' states, so its weight at the Fermi level can be too high."], "structure": {"origin_choice": 2, "cell": {"a": 4.361, "c": 10.622}, "sites": [["Sr", "2c", 0.25, 0.25, 0.2491], ["Zn", "2a", 0.75, 0.25, 0], ["Zn", "2c", 0.25, 0.25, 0.6328], ["Ge", "2b", 0.75, 0.25, 0.5], ["Ge", "2c", 0.25, 0.25, 0.8664]], "relaxed_in": "r²SCAN", "starting_structure": "a calculated one from the Alexandria database"}, "values": {"filled_shells": {"Zn 3d": {"electrons_per_atom": 10.0, "centre_eV": -7.76, "lower_mark_eV": -8.0, "upper_mark_eV": -7.4}, "Ge 4s": {"electrons_per_atom": 1.7, "centre_eV": -8.58, "lower_mark_eV": -10.7, "upper_mark_eV": -3.6}, "Ge 4p": {"electrons_per_atom": 3.8, "centre_eV": -2.87, "lower_mark_eV": -6.7, "upper_mark_eV": -0.8}}, "states_at_the_fermi_level_per_eV_per_atom": 0.22, "mean_states_per_eV_per_atom_in_ranges_from_the_fermi_level": {"−1.5 to 0 eV": 0.31, "−0.3 to 0 eV": 0.2, "0 to 0.3 eV": 0.18, "0 to 1.5 eV": 0.21}, "shares_at_the_fermi_level_percent": {"Ge 4p": 65, "Sr 4d": 14, "Ge 4s": 7, "Zn 3d": 2, "the rest": 11}, "states_at_the_fermi_level_per_eV_per_atom_of_its_element": {"Sr 4d": 0.16, "Zn 3d": 0.012, "Ge 4s": 0.036, "Ge 4p": 0.35}}, "ground_state": {"method": "r²SCAN", "program": "our DFT code", "energy_above_hull_meV_per_atom": 0, "magnetic_order": "none"}, "notes_on_the_results": {"notes": ["Within 1.5 eV of the Fermi level the density of states, per eV and atom and averaged over about 0.1 eV, is highest (0.52) at the upper end of that range. Within 1.5 eV of the Fermi level it is lowest (0.094) at +0.85 eV."]}, "run_times": {"this_property": ["Our DFT code, r²SCAN single point with density of states, 2 runs (10 atoms, 256 k-points, 1,575-point k-mesh for the density of states): 12 s each on 16 vCPUs (AMD EPYC).", "Of these, the runs added for the analysis of the shells (methods run: r²SCAN) used 3.2 vCPU-minutes.", "Of these, the runs added for the analysis of the Fermi level (methods run: r²SCAN) used 3.2 vCPU-minutes.", "A calculation may also rest on runs that weren't added for it."]}}